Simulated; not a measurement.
{"molecule": "TiCl2(NMe2)2", "what": "The cross section and rate for the ionisation of dichlorobis(dimethylamido)titanium by electrons, with its polarisability, in the gas", "formula": "C4H12Cl2N2Ti", "ligands": {"NMe2": "dimethylamido"}, "about": "Each species is calculated as one molecule in vacuum, in its lowest form found. Molecules are chosen to fill series, and some have never been made.", "series": ["The ions of MCl2(NMe2)2, in the gas", "The ions of Ti(NMe2)2X2, in the gas", "The ions of TiCl2X2, in the gas", "The ions of TiClₙ(NMe2)2, in the gas", "The ions of TiCl₄₋ₙ(NMe2)ₙ, in the gas", "The ions of TiCl2(NMe2)ₙ, in the gas"], "method": {"structure": "The lowest form found of the neutral, a singlet, from starts that the learned potential OrbMol-v2 proposed. It was relaxed in ωB97X-D3(BJ), in PySCF.", "cross_section": "The binary-encounter-Bethe (BEB) model of Kim and Rudd (Phys. Rev. A 50, 3954), a formula with no fitted constant, on the binding and kinetic energies of Hartree–Fock orbitals from PySCF 2.15.1. Those are in def2-TZVP. The level with the largest share (97%) of the orbital that ωB97X-D3(BJ)'s ion lacks is moved to ωB97M-V's vertical ionisation energy, as is any that lies above that, and the others keep Hartree–Fock's energies, which are often too deep. The rates depend strongly on those levels, so they're rougher than the peak. It's the total over all the ions that a collision gives, but leaves out excitation followed by autoionisation. Orbitals of like energies are listed together. Atoms beyond Ne have that basis uncontracted, and SBKJC core potentials, after Huo and Kim (Chem. Phys. Lett. 319, 576). Ionisation from those cores is left out.", "on_G₀W₀'s_levels": "The same sum, on ωB97X-D3(BJ)'s orbitals in that basis, with their binding energies from PySCF's G₀W₀ (density-fitted, by analytic continuation), and with no level moved. Each estimates a band of the photoelectron spectrum, without spin–orbit coupling, though beyond about 20 eV a real band often breaks up into satellites. Levels that DFT puts deeper than 40 eV only keep DFT's energies, and are marked so. A level's make-up is Löwdin's, in the free atoms' orbitals.", "dipole_and_polarisability": "ωB97M-V without its VV10 term, in PySCF, with all electrons in x2c-TZVPPall and diffuse functions. The polarisability is the electronic part alone, from the dipole in small static fields."}, "checks_against_measurements": ["On 1 measured peak cross section of a transition metal's compound, BEB on Hartree–Fock's levels is off by 0.30 Å² (2.0%), but that is too few to judge. BEB on G₀W₀'s levels is off by 9.7%.", "The rates, and the cross sections away from the peak, aren't checked.", "On 23 measured first photoelectron bands of transition metals' compounds (mostly closed shells), G₀W₀ is off by a mean of 0.25 eV (2.6%) and at most 0.7 eV, which passes the limit of 5% that was set beforehand. Their deeper levels aren't checked.", "On 16 measured polarisabilities (of hydrides, halides, three metallocenes and OsO4), ωB97M-V is off by a mean of 0.31 Å³ (3.6%), which passes the limit of 6% that was set beforehand, as do its trends. It had no case like this one, so this counts as unchecked."], "vertical_ionisation_energy_eV": {"ωB97M-V": 8.64, "PBE0-D3(BJ)": 8.45, "r²SCAN-D4": 8.31, "B2GP-PLYP-D3(BJ)": 8.61}, "Hartree–Fock_orbitals_[binding_eV,kinetic_eV,electrons]": [[10.0, 41.5, 2, "moved to the ionisation energy"], [10.3, 42.4, 2], [12.0, 24.0, 2], [12.3, 24.9, 4], [12.6, 25.0, 2], [13.2, 42.0, 2], [13.3, 30.1, 2], [13.7, 35.8, 4], [14.6, 33.1, 4], [15.2, 27.5, 4], [16.9, 34.2, 4], [17.3, 28.2, 4], [17.8, 29.8, 4], [23.0, 41.1, 4], [26.4, 37.1, 4], [28.6, 15.7, 4], [32.7, 48.1, 4], [53.0, 66.1, 6], [83.4, 37.6, 2], [306.6, 436.0, 8], [423.5, 601.9, 4]], "BEB_cross_section_Å²": {"10 eV": 0.218, "12 eV": 0.722, "15 eV": 2.85, "20 eV": 8.05, "30 eV": 15.8, "50 eV": 22.5, "70 eV": 24.0, "100 eV": 23.5, "200 eV": 18.8, "500 eV": 11.1, "1000 eV": 6.72}, "its_peak": {"eV": 76, "Å²": 24.1}, "BEB_rate_coefficient_for_Maxwellian_electrons_m³_per_s": {"kT = 2 eV": {"value": 5.2e-16, "with_the_methods'_highest_and_lowest_ionisation_energies": [5.2e-16, 5.8e-16]}, "kT = 3 eV": {"value": 4.2e-15, "with_the_methods'_highest_and_lowest_ionisation_energies": [4.2e-15, 4.5e-15]}, "kT = 5 eV": {"value": 2.9e-14, "with_the_methods'_highest_and_lowest_ionisation_energies": [2.9e-14, 3e-14]}, "kT = 10 eV": {"value": 1.6e-13, "with_the_methods'_highest_and_lowest_ionisation_energies": [1.6e-13, 1.6e-13]}}, "on_G₀W₀'s_levels": {"G₀W₀_levels_[binding_eV,kinetic_eV,electrons,make-up]": [[9.0, 43.9, 2, "55% N 2p"], [9.3, 45.6, 2, "58% N 2p"], [11.0, 25.4, 4, "88% Cl 3p"], [11.4, 27.7, 4, "75% Cl 3p"], [11.9, 42.5, 2, "31% N 2p"], [12.0, 32.4, 2, "81% Cl 3p"], [12.3, 34.2, 2, "61% Cl 3p"], [12.3, 43.6, 2, "32% Cl 3p, 22% N 2p"], [13.7, 33.4, 4, "52% C 2p, 33% H 1s"], [14.4, 28.2, 4, "59% C 2p, 37% H 1s"], [15.6, 35.2, 4, "47% C 2p, 28% N 2p"], [15.9, 31.3, 2, "47% C 2p, 22% H 1s"], [16.0, 28.6, 4, "50% C 2p, 24% H 1s"], [16.4, 29.3, 2, "47% C 2p, 23% N 2p"], [20.4, 42.2, 4, "32% H 1s, 23% C 2s"], [23.3, 38.3, 4, "48% C 2s, 30% H 1s"], [23.6, 15.9, 4, "91% Cl 3s"], [27.7, 48.8, 4, "43% N 2s, 26% C 2s"], [45.1, 64.9, 6, "97% Ti 3p", "DFT's"], [70.4, 37.0, 2, "96% Ti 3s", "DFT's"], [280.6, 435.5, 8, "99% C 1s", "DFT's"], [392.5, 601.4, 4, "100% N 1s", "DFT's"]], "BEB_cross_section_Å²": {"10 eV": 0.218, "12 eV": 1.12, "15 eV": 4.29, "20 eV": 10.5, "30 eV": 19.3, "50 eV": 26.3, "70 eV": 27.7, "100 eV": 26.8, "200 eV": 21.2, "500 eV": 12.4, "1000 eV": 7.49}, "its_peak": {"eV": 73, "Å²": 27.7}, "BEB_rate_coefficient_for_Maxwellian_electrons_m³_per_s": {"kT = 2 eV": 7.2e-16, "kT = 3 eV": 5.8e-15, "kT = 5 eV": 3.8e-14, "kT = 10 eV": 1.9e-13}, "agreement": "Its first level, at 9.04 eV, is 5% above ωB97M-V's vertical ionisation energy. Its peak is 15% above that on Hartree–Fock's levels, and its rate at kT = 3 eV is 37% above theirs."}, "in_ωB97M-V": {"dipole_moment_D": 4.36, "mean_polarisability_Å³": 20.6}, "atoms_in_ωB97X-D3(BJ)_Å": "Ti 0.000 0.000 0.000; Cl 2.241 -0.026 0.064; Cl -0.813 1.522 -1.413; C -0.055 -2.782 0.292; N -0.657 -1.664 -0.419; C -1.662 -2.035 -1.398; H 0.687 -2.422 1.023; H 0.466 -3.461 -0.406; H -0.822 -3.360 0.838; H -1.232 -2.703 -2.166; H -2.055 -1.139 -1.896; H -2.502 -2.565 -0.913; C -0.157 1.660 2.175; N -0.617 0.366 1.695; C -1.457 -0.359 2.623; H 0.469 2.158 1.415; H 0.457 1.550 3.087; H -1.009 2.328 2.393; H -2.368 0.220 2.862; H -0.923 -0.557 3.570; H -1.764 -1.319 2.186", "run_times": ["ωB97X-D3(BJ) relaxations of a neutral species, with its vibrations, and its single points in four functionals and with spin–orbit coupling, and its ions at that structure, its Hartree–Fock orbitals and its dipole in small fields, in PySCF (21 atoms): 3,292 s on 8 vCPUs (AMD EPYC).", "ωB97X-D3(BJ) single points of a neutral and its cation, with the neutral's Hartree–Fock orbitals and G0W0 levels, in PySCF (21 atoms): 332 s on 8 vCPUs (Intel Xeon)."]}